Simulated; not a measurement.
{"series": "AlH3Br*, on the clean faces of conductors", "what_changes": "the face", "about": "These values are gathered from the members' own records, and the series may have further members that aren't given here. A pair of members is compared in the methods that have both. The methods disagree on it if two put it in opposite orders, each by more than any stated margin, and it's otherwise too close to tell if one is within that margin. Signs are counted likewise. A percentage is null where the mean size is within the margin. Agreement between methods doesn't show that they're right.", "quantities": [{"quantity": "the energy of Al(solid) + HBr(g) + H2(g) → AlH3Br*, in eV", "methods_and_checks": ["Plane-wave PAW DFT. rev-vdW-DF2 made the structures and vibrations, from starts that learned potentials proposed, and r²SCAN+rVV10, optB88-vdW and RPBE are single points on those structures. optB88-vdW is close kin to rev-vdW-DF2, so their agreement shows little, and RPBE has no dispersion, so it binds large fragments too weakly. A star marks what is adsorbed. Each fragment is alone in its cell on a clean face, where a film that grows is crowded and rough. Energies are electronic, with no zero-point energy unless they say so. Against 9 binding energies of H, O and small molecules on Ru, Rh and Ir, derived from measurements, the mean absolute error was 0.33 eV (29% of the mean size) in rev-vdW-DF2, 0.49 (43%) in r²SCAN+rVV10, 0.33 (29%) in optB88-vdW and 0.29 (25%) in RPBE. In rev-vdW-DF2, all of them were too strong. RPBE's error is mostly that of NH₃ and two alkanes, which it binds too weakly or not at all. In rev-vdW-DF2, 7 differences between them of over 0.2 eV (0.61 on average) were 25% off, and 100% had the right sign. So rev-vdW-DF2 missed our pass mark (0.2 eV and 25%, with differences under 50% off and 85% right in sign). Trends between faces are barely tested. No measured case had a halogen, a precursor or a large ligand, or was on Mo or a compound. In all 26 whole reactions that were checked against tabulated enthalpies (of metal halides, carbonyls and RuO₄), all four methods put the way from the gaseous precursor to the film too far uphill, by a mean 1.6 to 1.9 eV a molecule (47% to 57% of the mean size). Their spread doesn't show this error, and how it's shared among the steps is unknown."], "members": [{"member": "Al₃Sc(111)", "note": "In DFT 3 of its 6 starts didn't stay whole, and the lowest of those became AlH3* + Br*, so this minimum may be a high and short-lived one, whose energy is no guide to how strongly the face binds it.", "rev-vdW-DF2": -1.9, "r²SCAN+rVV10": -1.96, "optB88-vdW": -2.15, "RPBE": -1.23}, {"member": "Al₃Ta(110)", "rev-vdW-DF2": -2.42, "r²SCAN+rVV10": -2.61, "optB88-vdW": -2.57, "RPBE": -1.79}, {"member": "Al₃Ti(110)", "note": "In DFT 2 of its 5 starts didn't stay whole, and the lowest of those became AlH2Br* + H*, so this minimum may be a high and short-lived one, whose energy is no guide to how strongly the face binds it.", "rev-vdW-DF2": -2.18, "r²SCAN+rVV10": -2.37, "optB88-vdW": -2.31, "RPBE": -1.53}, {"member": "D0₂₃-ZrAl₃(110)", "note": "In DFT 1 of its 5 starts didn't stay whole, and the lowest of those became AlH2Br* + H*, so this minimum may be a high and short-lived one, whose energy is no guide to how strongly the face binds it.", "rev-vdW-DF2": -2.39, "r²SCAN+rVV10": -2.57, "optB88-vdW": -2.53, "RPBE": -1.78}, {"member": "Mo(110)", "note": "It is 0.43 eV higher in rev-vdW-DF2 in the lowest pose found with no bond past the usual limit. In DFT 3 of its 6 starts didn't stay whole, and the lowest of those became AlH* + Br* + 2 H*, so this minimum may be a high and short-lived one, whose energy is no guide to how strongly the face binds it.", "rev-vdW-DF2": -3.88, "r²SCAN+rVV10": -4.26, "optB88-vdW": -3.91, "RPBE": -2.92}, {"member": "W(110)", "rev-vdW-DF2": -4.08, "r²SCAN+rVV10": -4.58, "optB88-vdW": -4.16, "RPBE": -3.5}, {"member": "γ-TiAl(110)", "note": "It is 0.11 eV higher in rev-vdW-DF2 in the lowest pose found with no bond past the usual limit. In DFT 1 of its 6 starts didn't stay whole, and the lowest of those became AlH2Br* + H*, so this minimum may be a high and short-lived one, whose energy is no guide to how strongly the face binds it.", "rev-vdW-DF2": -2.61, "r²SCAN+rVV10": -2.84, "optB88-vdW": -2.77, "RPBE": -2.01}], "agreement": {"margin": 0.05, "all methods but RPBE": {"on_each_member's_sign": {"agree": 7, "disagree": 0}, "on_each_pair's_order": {"agree": 20, "disagree": 0, "too_close_to_tell": 1}}, "all methods": {"on_each_member's_sign": {"agree": 7, "disagree": 0}, "on_each_pair's_order": {"agree": 20, "disagree": 0, "too_close_to_tell": 1}}, "r²SCAN+rVV10 against rev-vdW-DF2": {"on_each_member's_sign": {"agree": 7, "disagree": 0}, "on_each_pair's_order": {"agree": 20, "disagree": 0, "too_close_to_tell": 1}, "mean_difference": -0.247, "mean_absolute_difference_as_percent_of_the_mean_size": 8.9, "mean_absolute_difference_in_changes_between_members_as_percent_of_their_mean_size": 17.3}, "optB88-vdW against rev-vdW-DF2": {"on_each_member's_sign": {"agree": 7, "disagree": 0}, "on_each_pair's_order": {"agree": 20, "disagree": 0, "too_close_to_tell": 1}, "mean_difference": -0.134, "mean_absolute_difference_as_percent_of_the_mean_size": 4.8, "mean_absolute_difference_in_changes_between_members_as_percent_of_their_mean_size": 8.3}, "RPBE against rev-vdW-DF2": {"on_each_member's_sign": {"agree": 7, "disagree": 0}, "on_each_pair's_order": {"agree": 20, "disagree": 0, "too_close_to_tell": 1}, "mean_difference": 0.671, "mean_absolute_difference_as_percent_of_the_mean_size": 24.2, "mean_absolute_difference_in_changes_between_members_as_percent_of_their_mean_size": 13.0}}}]}